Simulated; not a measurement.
{"material": "Pt(001) on BaWO₄(001) (scheelite structure)", "family": "metal films on oxides and halides", "design": {"metal": "Pt(001)", "substrate": "BaWO4(001)"}, "interface": "Pt(001) on BaWO₄(001) (scheelite structure)", "metal_structure": "fcc", "model": "A clean film on a clean face, at 0 K. It is strained to a common cell with at least six of its atoms to a layer, and never to a smaller one or a multiple of that, even where the two lattices match, so it usually meets the face at many different sites. The work of adhesion is the work to part them, or twice the metal's surface energy if that is less. The contact angle follows from it by the Young–Dupré equation.", "method": "r²SCAN+rVV10 with PAW at 450 eV, in the DFT code. The learned potential PET-MAD searched for the face's reconstruction and the film's placing, and DFT relaxed the lowest that it found, with the ceramic's lower half held and the film's outer layers rigid. There is no dipole correction. Each material's crystal and surface energy, and an insulator's band edges, were calculated once beforehand, and aren't among this design's timed runs.", "check_against_measurements": {"summary": "The work of adhesion was compared with published wetting, mostly read at second hand (Harding 1970, Ogino 1973, Li 1992, Gladkikh 2015, and others). Nearly all is of liquid drops, whose works were divided by 0.78, the median ratio of the liquids' measured tensions to the calculated surface energies. On 46 pairs, changes were 0.73 J/m² off, against 0.84 for predicting none, but changes of substrate alone were no better than predicting none, and Fe, Co and Ni on silica came out about 1 J/m² too low. So the least change is supported only for a change of metal. A single contact angle, fitted to all pairs, does better, at 0.60. Pairs that reacted in the laboratory were left out, though some are allowed here, such as Ti on MgO. The angle was not scored, and the height and the barrier are unchecked. Three pairs that were found later, on Y₂O₃ and BaTiO₃, were missed by 0.4 to 0.6 J/m², and leave those figures nearly as they are. Only 16 of the listed crystals were compared, so the rest are unchecked, as are films of Sb, Bi and compounds.", "properties": {"work of adhesion": {"bar": "missed, with an error in a change of 0.73 J/m² where at most 0.45 was allowed, and 73% of signs right where 80% were needed", "least_change_taken_as_resolved": "0.8 J/m²"}}, "failed": {"a work of adhesion's change between two substrates": "an error in a change of 0.68 J/m², against a bar of 0.45 and 0.60 for predicting no change"}}, "known_limit": "The work to part is the strained film's, while the metal's surface energy is the unstrained one. The contact angle, the cap on the work of adhesion and any interface energy therefore mix the two, and may be biased where the strain changes the film's area by over 5%, as it does in this cell. The size of that bias wasn't calculated.", "warnings": ["There is no Hubbard U, and no spin unless the metal is a magnet, so electrons that pass to the oxide's cations are poorly described."], "caution": "Some of these results are doubtful; see the notes after them.", "work_of_adhesion_J_per_m2": 0.85, "work_to_part_J_per_m2": 0.85, "work_to_part_before_sides_relax_J_per_m2": 0.97, "work_to_part_by_PET_MAD_J_per_m2": 0.47, "given_back_as_sides_relax_J_per_m2": {"film": 0.05, "ceramic": 0.06}, "contact_angle_degrees": 131, "metal_surface_energy_J_per_m2": 2.5, "ceramic_surface_energy_mean_of_both_faces_J_per_m2": 0.58, "first_layer_above_highest_ceramic_atom_angstrom": 2.28, "first_layer_to_nearest_ceramic_atom": {"Pt–O": {"least_angstrom": 2.2, "mean_angstrom": 2.94, "film_atoms": 9, "film_atoms_near_the_least": 3, "near_means_within_angstrom": 0.35}, "Pt–Ba": {"least_angstrom": 3.14, "mean_angstrom": 3.84, "film_atoms": 9, "film_atoms_near_the_least": 2, "near_means_within_angstrom": 0.35}, "Pt–W": {"least_angstrom": 3.5, "mean_angstrom": 4.05, "film_atoms": 9, "film_atoms_near_the_least": 4, "near_means_within_angstrom": 0.35}}, "in_the_top_angstrom_of_a_cell_of_the_bare_face": "2 O and 1 Ba", "area_angstrom2": 63.1, "film_principal_strains": [-0.0465, -0.0465], "angle_as_laid_between_film_shortest_in_plane_bond_and_face_shortest_repeat_degrees": 45.0, "k_mesh": [3, 3, 1], "electron_barrier_with_HSE06_edges_eV": 2.67, "ceramic_HSE06_gap_on_its_mesh_eV": 6.33, "barrier_range_over_the_middle_atoms_eV": 0.15, "barrier_definition": "The bulk's HSE06 conduction edge, lined up on the electrostatic potential at the slab's middle atoms, less the slab's r²SCAN+rVV10 Fermi level. The range is the span of those atoms' line-ups. That span is between single sites of a thin, relaxed slab, and isn't the mean's error. In 173 test designs the innermost atoms alone moved the mean by at most about 0.25 eV.", "bulk_HSE06_and_r2SCAN_edges_seconds_on_16_CPUs": 168, "crystals": ["BaWO₄ is indexed in I41/a, with a = 5.615 Å, c = 12.570 Å, as DFT relaxed it. It started from the Materials Project's entry mp-19048, which PET-MAD relaxed first."], "structure_relaxed_by_PET_MAD": {"cell_angstrom": [[5.615, 5.615, 0.0], [-5.615, 5.615, 0.0], [0.0, 0.0, 30.921]], "elements": ["O", "O", "O", "O", "Ba", "Ba", "W", "W", "O", "O", "O", "O", "O", "O", "O", "O", "Ba", "Ba", "W", "W", "O", "O", "O", "O", "O", "O", "O", "O", "Ba", "Ba", "W", "W", "O", "O", "O", "O", "O", "O", "O", "O", "Ba", "Ba", "W", "W", "O", "O", "O", "O", "Pt", "Pt", "Pt", "Pt", "Pt", "Pt", "Pt", "Pt", "Pt", "Pt", "Pt", "Pt", "Pt", "Pt", "Pt", "Pt", "Pt", "Pt", "Pt", "Pt", "Pt", "Pt", "Pt", "Pt", "Pt", "Pt", "Pt", "Pt", "Pt", "Pt", "Pt", "Pt", "Pt", "Pt", "Pt", "Pt"], "positions_angstrom": [[-0.798, 7.224, 5.5], [-0.798, 1.609, 5.5], [0.796, 4.017, 5.501], [0.796, 9.631, 5.501], [-2.804, 5.615, 6.404], [2.811, 5.615, 6.404], [0.002, 2.81, 6.517], [0.002, 8.425, 6.517], [-1.294, 9.251, 7.463], [-1.294, 3.636, 7.463], [1.304, 1.982, 7.453], [1.304, 7.596, 7.453], [-1.289, 6.356, 8.534], [4.326, 6.356, 8.534], [1.295, 4.875, 8.536], [-4.32, 4.875, 8.536], [-2.807, 8.421, 9.549], [2.808, 8.421, 9.549], [-5.613, 5.614, 9.524], [0.001, 5.614, 9.524], [0.719, 1.291, 10.527], [0.719, 6.906, 10.527], [-0.719, 9.938, 10.527], [-0.719, 4.324, 10.527], [2.101, 4.332, 11.749], [-3.529, 4.324, 11.818], [-2.102, 6.863, 11.849], [3.528, 6.908, 11.743], [0.006, 2.803, 12.667], [-0.028, 8.421, 12.687], [-2.829, 5.589, 12.854], [2.812, 5.624, 12.743], [-4.119, 6.352, 13.829], [1.523, 6.357, 13.744], [4.091, 4.886, 13.746], [-1.572, 4.812, 13.88], [1.426, 3.459, 14.858], [1.474, 9.247, 14.826], [-1.495, 7.65, 14.891], [-1.496, 2.078, 14.811], [-5.743, 5.604, 15.99], [0.15, 5.649, 15.948], [2.746, 2.72, 15.812], [-2.742, 2.974, 15.725], [3.372, 4.065, 16.764], [-2.009, 4.239, 16.758], [-3.542, 7.039, 16.867], [2.194, 7.385, 16.856], [0.009, 5.808, 19.123], [2.473, 4.593, 19.274], [-1.424, 8.017, 19.302], [-2.26, 4.338, 18.946], [0.178, 3.131, 19.096], [-3.82, 6.659, 18.977], [2.129, 7.411, 19.022], [4.607, 6.295, 19.29], [0.66, 9.756, 19.227], [0.57, 7.908, 21.264], [2.613, 6.264, 21.381], [4.432, 4.31, 21.336], [-1.456, 6.152, 21.319], [0.632, 4.47, 21.411], [2.424, 2.547, 21.309], [-3.144, 4.156, 21.346], [-1.132, 2.486, 21.365], [0.752, 0.541, 21.342], [0.701, 6.199, 23.458], [2.573, 4.327, 23.458], [-1.17, 8.07, 23.458], [-1.17, 4.327, 23.458], [0.701, 2.456, 23.458], [-3.042, 6.199, 23.458], [2.573, 8.07, 23.458], [4.445, 6.199, 23.458], [0.701, 9.942, 23.458], [0.701, 8.071, 25.421], [2.573, 6.199, 25.421], [4.445, 4.327, 25.421], [-1.17, 6.199, 25.421], [0.701, 4.327, 25.421], [2.573, 2.456, 25.421], [-3.042, 4.327, 25.421], [-1.17, 2.456, 25.421], [0.701, 0.584, 25.421]]}, "structure_relaxed_by_DFT": {"cell_angstrom": [[5.615, 5.615, 0.0], [-5.615, 5.615, 0.0], [0.0, 0.0, 30.921]], "elements": ["O", "O", "O", "O", "Ba", "Ba", "W", "W", "O", "O", "O", "O", "O", "O", "O", "O", "Ba", "Ba", "W", "W", "O", "O", "O", "O", "O", "O", "O", "O", "Ba", "Ba", "W", "W", "O", "O", "O", "O", "O", "O", "O", "O", "Ba", "Ba", "W", "W", "O", "O", "O", "O", "Pt", "Pt", "Pt", "Pt", "Pt", "Pt", "Pt", "Pt", "Pt", "Pt", "Pt", "Pt", "Pt", "Pt", "Pt", "Pt", "Pt", "Pt", "Pt", "Pt", "Pt", "Pt", "Pt", "Pt", "Pt", "Pt", "Pt", "Pt", "Pt", "Pt", "Pt", "Pt", "Pt", "Pt", "Pt", "Pt"], "positions_angstrom": [[-0.798, 7.224, 5.5], [-0.798, 1.609, 5.5], [0.796, 4.017, 5.501], [0.796, 9.631, 5.501], [-2.804, 5.615, 6.404], [2.811, 5.615, 6.404], [0.002, 2.81, 6.517], [0.002, 8.425, 6.517], [-1.294, 9.251, 7.463], [-1.294, 3.636, 7.463], [1.304, 1.982, 7.453], [1.304, 7.596, 7.453], [-1.289, 6.356, 8.534], [4.326, 6.356, 8.534], [1.295, 4.875, 8.536], [-4.32, 4.875, 8.536], [-2.807, 8.421, 9.549], [2.808, 8.421, 9.549], [-5.613, 5.614, 9.524], [0.001, 5.614, 9.524], [0.719, 1.291, 10.527], [0.719, 6.906, 10.527], [-0.719, 9.938, 10.527], [-0.719, 4.324, 10.527], [2.086, 4.329, 11.709], [-3.539, 4.323, 11.758], [-2.113, 6.873, 11.782], [3.526, 6.889, 11.693], [-0.008, 2.793, 12.656], [-0.034, 8.422, 12.68], [-2.836, 5.594, 12.791], [2.8, 5.618, 12.708], [-4.124, 6.34, 13.777], [1.511, 6.355, 13.704], [4.076, 4.883, 13.714], [-1.559, 4.841, 13.8], [1.41, 3.464, 14.789], [1.476, 9.232, 14.778], [-1.504, 7.684, 14.854], [-1.521, 2.057, 14.752], [-5.76, 5.572, 15.966], [0.1, 5.652, 15.887], [2.716, 2.73, 15.766], [-2.768, 2.922, 15.69], [3.299, 4.081, 16.74], [-2.007, 4.194, 16.69], [-3.573, 7.022, 16.779], [2.151, 7.301, 16.768], [-0.003, 5.765, 19.02], [2.485, 4.566, 19.176], [-1.396, 8.004, 19.246], [-2.278, 4.296, 18.876], [0.176, 3.111, 19.003], [-3.82, 6.638, 18.931], [2.101, 7.392, 18.977], [4.611, 6.281, 19.202], [0.652, 9.756, 19.141], [0.68, 8.025, 21.252], [2.608, 6.237, 21.321], [4.447, 4.325, 21.261], [-1.267, 6.204, 21.312], [0.688, 4.396, 21.317], [2.508, 2.503, 21.286], [-3.067, 4.302, 21.277], [-1.164, 2.5, 21.279], [0.728, 0.583, 21.289], [0.721, 6.22, 23.375], [2.592, 4.349, 23.375], [-1.151, 8.092, 23.375], [-1.151, 4.349, 23.375], [0.721, 2.477, 23.375], [-3.022, 6.22, 23.375], [2.592, 8.092, 23.375], [4.464, 6.22, 23.375], [0.721, 9.963, 23.375], [0.721, 8.092, 25.338], [2.592, 6.22, 25.338], [4.464, 4.349, 25.338], [-1.151, 6.22, 25.338], [0.721, 4.349, 25.338], [2.592, 2.477, 25.338], [-3.022, 4.349, 25.338], [-1.151, 2.477, 25.338], [0.721, 0.606, 25.338]]}, "notes_on_the_results": {"warnings": ["The first layer's atoms have moved sideways against one another by 0.5 Å in rms, so that layer has turned or rearranged under the rest of the film, and the results are for that structure. In PET-MAD this placing takes 0.47 J/m² to part, against a median of 0.40 for all 16."]}, "run_times": ["search of a film's placings with PET-MAD (84 atoms): 90 s on 16 vCPUs (AMD EPYC).", "r²SCAN+rVV10 relaxation of a slab, 5 runs (36 to 84 atoms): 28 to 231 s each on 16 vCPUs (AMD EPYC).", "r²SCAN+rVV10 levels of a slab (84 atoms): 51 s on 16 vCPUs (AMD EPYC)."]}